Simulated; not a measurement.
{"formula": "Ru4GaAl3", "space_group": "Pmmm", "property": "relaxed structure and formation energy", "method": {"name": "r²SCAN", "program": "dft", "known_error": "On alloys and other crystals with few anions or none in our tests, it missed measured formation enthalpies by 0.05 eV per atom and volumes by 1.5% on average. Its competing phases and elements may have used one too. Put on one zero, their energies agreed within 0.13 meV per atom in nine of ten, but about one magnetic run in fifty ended in another state."}, "notes": ["A learned potential took the relaxation's first steps, and DFT finished it. No distortion of lower symmetry was looked for, except any that an order of spins or orbitals brings, so the crystal may be unstable against one.", "The hull is built from a list of measured and predicted phases of these elements, in the same method. Most of those were relaxed by a learned potential and then loosely by DFT, which in a few left the potential's cell as it was.", "In our tests the cohesive energies of 22 transition metals missed by 0.4 eV per atom on average, and a compound carries its elements' errors in proportion.", "The states at the Fermi level are averaged over about 0.1 eV.", "A label such as Ru1 counts that element's sites, in the structure's order.", "The formation energy is relative to hcp Ru, α-Ga and fcc Al.", "Our list of phases has no other structure of this formula, so none was compared."], "values": {"formation_energy_eV_per_atom": -0.62, "energy_above_hull_meV_per_atom": 1, "cohesive_energy_eV_per_atom": 5.47, "band_gap_eV": 0.0, "states_at_fermi_level_per_eV_per_atom": 0.78, "unenhanced_sommerfeld_coefficient_mJ_per_K2_per_mol_of_atoms": 1.85, "density_g_per_cm3": 8.65, "volume_Å3_per_atom": 13.31, "magnetic_order": "none", "dimensions_of_bonding": 3, "is_polar": false, "nearest_neighbours_Å": {"Ru–Al": 2.57, "Ru–Ga": 2.58}, "neighbours": {"Ru1": "4 Ga at 2.59 Å, 4 Al at 2.60 Å and 6 Ru (4 at 2.98 and 2 at 2.99 Å)", "Ru2": "8 Al (4 at 2.57 and 4 at 2.59 Å) and 6 Ru at 2.99 Å", "Ru3": "2 Ga at 2.58 Å, 6 Al at 2.59 Å and 6 Ru (2 at 2.98 and 4 at 2.99 Å)", "Ga": "8 Ru (4 at 2.58 and 4 at 2.59 Å), 2 Ga at 2.99 Å and 4 Al at 3.00 Å", "Al1": "8 Ru at 2.59 Å and 6 Al (4 at 2.97 and 2 at 2.99 Å)", "Al2": "8 Ru (2 at 2.57, 4 at 2.59 and 2 at 2.60 Å), 4 Al (2 at 2.97 and 2 at 2.99 Å) and 2 Ga at 3.00 Å"}, "lowest_mixture_of_other_formulas": [{"formula": "Ru3GaAl2", "space_group": "Cmmm", "share_of_atoms": 0.5, "formation_energy_eV_per_atom": -0.59, "structure_is_from": "Alexandria"}, {"formula": "Ru6GaAl5", "space_group": "Immm", "share_of_atoms": 0.5, "formation_energy_eV_per_atom": -0.651, "structure_is_from": "Alexandria"}], "energy_above_that_mixture_meV_per_atom": 1}, "structure": {"cell": {"a": 2.986, "b": 4.221, "c": 8.446}, "sites": [["Ru", "1a", 0, 0, 0], ["Ru", "1c", 0, 0, 0.5], ["Ru", "2r", 0, 0.5, 0.2493], ["Ga", "1f", 0.5, 0.5, 0], ["Al", "1h", 0.5, 0.5, 0.5], ["Al", "2s", 0.5, 0, 0.2525]], "relaxed_in": "r²SCAN", "before_relaxation": {"source": "a calculated one from the Alexandria database", "space_group": "Pmmm", "cell": {"a": 3.008, "b": 4.259, "c": 8.526}, "sites": [["Ru", "1a", 0, 0, 0], ["Ru", "1c", 0, 0, 0.5], ["Ru", "2r", 0, 0.5, 0.2499], ["Ga", "1f", 0.5, 0.5, 0], ["Al", "1h", 0.5, 0.5, 0.5], ["Al", "2s", 0.5, 0, 0.2527]]}}, "notes_on_the_results": {"notes": ["The relaxed crystal is itself among the listed phases, one from Alexandria.", "No lower state came from starting with parallel or opposed spins."]}, "run_times": {"relaxation_and_ground_state": ["The learned potential PET-MAD, first guess at the structure, which DFT may not use (8 atoms): 13 s on 4 vCPUs (AMD EPYC).", "r²SCAN single point, 10 runs (8 atoms): from 8 s (288 k-points, light settings) to 28 s (288 k-points, spin-polarised, light settings) on 4 vCPUs (AMD EPYC), summing to 2.7 min.", "r²SCAN single point, 2 runs (16 atoms, 144 k-points, spin-polarised, light settings): 8 to 9 s each on 16 vCPUs (AMD EPYC).", "r²SCAN relaxation, 2 runs (8 atoms): 10 s (378 k-points, 5 steps) and 11 s (840 k-points, 4 steps) on 16 vCPUs (AMD EPYC).", "r²SCAN single point with band energies (8 atoms, 420 k-points, bands at 366 k-points): 8 s on 16 vCPUs (AMD EPYC).", "Together these used 24 vCPU-minutes."]}}